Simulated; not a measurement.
{"formula": "YSc2SiC", "space_group": "P4/mmm", "property": "relaxed structure and formation energy", "method": {"name": "r²SCAN", "program": "dft", "known_error": "On alloys and other crystals with few anions or none in our tests, it missed measured formation enthalpies by 0.05 eV per atom and volumes by 1.5% on average. Its competing phases and elements may have used any of our builds. Put on one zero, their energies agreed within 0.13 meV per atom in nine of ten, but about one magnetic run in fifty ended in another state."}, "notes": ["A learned potential took the relaxation's first steps, and DFT finished it. No distortion of lower symmetry was looked for, except any that an order of spins or orbitals brings, so the crystal may be unstable against one.", "The hull is built from a list of measured and predicted phases of these elements, in the same method. Most of those were relaxed by a learned potential and then loosely by DFT, which in a few left the potential's cell as it was.", "In our tests the cohesive energies of 22 transition metals missed by 0.4 eV per atom on average, and a compound carries its elements' errors in proportion.", "The states at the Fermi level are averaged over about 0.1 eV.", "Our list of phases has no other structure of this formula, so none was compared."], "values": {"formation_energy_eV_per_atom": -0.69, "energy_above_hull_meV_per_atom": 102, "cohesive_energy_eV_per_atom": 5.58, "band_gap_eV": 0.0, "states_at_fermi_level_per_eV_per_atom": 0.46, "unenhanced_sommerfeld_coefficient_mJ_per_K2_per_mol_of_atoms": 1.07, "density_g_per_cm3": 3.84, "volume_Å3_per_atom": 18.91, "magnetic_order": "none", "dimensions_of_bonding": 3, "is_polar": false, "nearest_neighbours_Å": {"Sc–C": 2.23, "Y–C": 2.38, "Y–Si": 3.15}, "neighbours": {"Y": "2 C at 2.38 Å (180° apart), 4 Si at 3.15 Å and 8 Sc at 3.26 Å", "Sc": "2 C at 2.23 Å (180° apart), 4 Sc at 3.15 Å, 4 Y at 3.26 Å and 4 Si at 3.26 Å", "Si": "4 Y at 3.15 Å and 8 Sc at 3.26 Å [cuboctahedron]", "C": "4 Sc at 2.23 Å and 2 Y at 2.38 Å [CSc₄Y₂ octahedron]"}, "lowest_mixture_of_other_formulas": [{"formula": "Y2Sc2Si2C", "space_group": "I4/mmm", "share_of_atoms": 0.7, "formation_energy_eV_per_atom": -0.884, "structure_is_from": "Alexandria"}, {"formula": "Sc2C", "space_group": "R-3m", "share_of_atoms": 0.3, "formation_energy_eV_per_atom": -0.579, "structure_is_by_analogy": true}], "energy_above_that_mixture_meV_per_atom": 102}, "structure": {"cell": {"a": 4.455, "c": 4.766}, "sites": [["Y", "1a", 0, 0, 0], ["Sc", "2e", 0, 0.5, 0.5], ["Si", "1c", 0.5, 0.5, 0], ["C", "1b", 0, 0, 0.5]], "relaxed_in": "r²SCAN", "before_relaxation": {"source": "a calculated one from the Alexandria database", "space_group": "P4/mmm", "cell": {"a": 4.463, "c": 4.777}, "sites": [["Y", "1a", 0, 0, 0], ["Sc", "2e", 0, 0.5, 0.5], ["Si", "1c", 0.5, 0.5, 0], ["C", "1b", 0, 0, 0.5]]}}, "notes_on_the_results": {"notes": ["The formation energy is relative to hcp Y (ferromagnetic in r²SCAN, unlike the real metal; the moments lower that metal by about 40 meV per Y atom), hcp Sc (ferromagnetic in r²SCAN, unlike the real metal; the moments lower that metal by about 40 meV per Sc atom), diamond Si and graphite.", "No lower state came from starting with parallel or opposed spins."]}, "run_times": {"relaxation_and_ground_state": ["The learned potential PET-MAD, first guess at the structure, which DFT may not use (5 atoms): 10 s on 4 vCPUs (AMD EPYC).", "r²SCAN single point, 13 runs: from 6 s (5 atoms, 320 k-points, light settings) to 21 s (10 atoms, 160 k-points, spin-polarised, light settings) on 4 vCPUs (Intel Xeon), summing to 2.5 min.", "r²SCAN relaxation (5 atoms, 392 k-points, 4 steps): 9 s on 4 vCPUs (Intel Xeon).", "r²SCAN single point with band energies (5 atoms, 490 k-points, bands at 228 k-points): 12 s on 4 vCPUs (Intel Xeon).", "Together these used 12 vCPU-minutes."]}}